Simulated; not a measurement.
{"formula": "RbTl2WF6", "space_group": "C2/m", "property": "magnetic ground state among collinear orders", "method": {"name": "r²SCAN+U (U = 3 eV on W)", "program": "dft", "known_error": "On oxides and halides with a U in our tests, it told rightly whether a magnet has a net moment or is an antiferromagnet in 158 of 184, missed measured ordered moments by 0.3 μB on average, and gave an order to 10 of 11 that really have none. Its competing phases and elements may have used any of our builds. Put on one zero, their energies agreed within 0.13 meV per atom in nine of ten, but about one magnetic run in fifty ended in another state."}, "notes": ["The moments are spins alone, and a site's is that within a sphere whose radius is about 0.4 of its atom's shortest bond. That holds only a third to three quarters of a 4d or 5d ion's spin.", "A label such as F1 counts that element's sites, in the structure's order.", "The values with spin–orbit coupling rest on a further run, with no atom moved and the spins started along c. All the others leave it out.", "The gap in r²SCAN+U may be too narrow, but a U on Mo or W can also open a gap in a crystal that is really a metal.", "The magnetic orders were compared without spin–orbit coupling, which is strong on W, and can change which is lowest."], "caution": "Some of these results are doubtful; see the notes after them.", "structure": {"cell": {"a": 10.871, "b": 6.162, "c": 6.82, "beta": 121.43}, "sites": [["Rb", "2a", 0, 0, 0], ["Tl", "4i", 0.2371, 0, 0.7165], ["W", "2d", 0, 0.5, 0.5], ["F", "4i", 0.2962, 0, 0.2058], ["F", "8j", 0.0766, 0.27, 0.3651]], "relaxed_in": "r²SCAN+U (U = 3 eV on W)", "starting_structure": "a calculated one from the Alexandria database"}, "values": {"magnetic_order": "ferromagnetic", "kind_of_order_is_decided_in_this_method": false, "net_moment_μB_per_formula_unit": 3.0, "magnetisation_T": 0.18, "site_moments_μB": {"W": 1.5, "F1": 0.04, "F2": 0.03}, "with_spin_orbit": {"sizes_of_spin_moments_μB": {"W": 1.48}, "net_spin_moment_μB_per_formula_unit": 2.96}, "without_it_on_the_same_k_points": {"sizes_of_spin_moments_μB": {"W": 1.5}, "net_spin_moment_μB_per_formula_unit": 3.0}, "list_of_orders": [{"order": "parallel spins", "energy_meV_per_magnetic_atom": 0}, {"order": "spins opposed in none of the W–W pairs at 6.16 Å, none at 6.25 Å and all at 6.82 Å", "energy_meV_per_magnetic_atom": 0.0}, {"order": "spins opposed in all of the W–W pairs at 6.16 Å, half at 6.25 Å and all at 6.82 Å", "energy_meV_per_magnetic_atom": 0.1}, {"order": "spins opposed in all of the W–W pairs at 6.16 Å, half at 6.25 Å and none at 6.82 Å", "energy_meV_per_magnetic_atom": 0.1}]}, "ground_state": {"method": "r²SCAN+U", "program": "dft", "energy_above_hull_meV_per_atom": 40}, "notes_on_the_results": {"notes": ["By their coarse meshes of k-points, the list's energies can be several meV off.", "The lowest orders that were compared lie within 1 meV per magnetic atom of each other, so in this method the crystal would order only below about 10 K, if at all, unless other pairs of spins couple more strongly.", "The lowest calculated mixture of competing phases rests on the fitted energy of W, with which that metal's compounds are usually off by 0.1 eV for each of its atoms, and seldom by over 0.3. Alloys and other metal-rich compounds of W are left out in r²SCAN+U, and one of them might lower the mixture.", "The magnetic order is undecided, since the lowest states are too close to rank with confidence. One of them has opposed spins and no net moment, and the values are for another.", "This is the lowest state found from seven collinear starts. The list's distances and energies, per W, are from rougher runs with fewer k-points, on the structure relaxed from parallel spins. With the full k-points, and relaxed only where that promised a gain, the best other state lies within 0.1 meV per W of it. The gap depends on the order: in r²SCAN+U and on the same k-points, another state, with opposed spins and no net moment, has a gap that is 0.07 eV wider. The list leaves out further states, from +0.1 up."]}}